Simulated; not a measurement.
{"formula": "ScHfCu2Al4", "space_group": "Amm2", "property": "Bader charges", "method": {"name": "r²SCAN, with Bader's analysis of the density", "program": "our DFT code", "known_error": "In our tests on over 100 crystals, our DFT code's and VASP's mean charges of an element differed by 0.01 e in the median, and by about 0.3 e at most, in perchlorates, where our DFT code's match a calculation with all the electrons."}, "notes": ["Sites are numbered by element in the order of the structure's list, and are given only where an element's atoms differ by 0.05 e or more.", "A Bader charge is not an oxidation state: in a salt it's usually smaller, and in an alloy it also counts how the atoms share the space.", "Our own script averages the atoms' charges, and gives any maximum of the density on a bond between two like atoms of a non-metal or metalloid to those atoms.", "Electrons between the atoms, as in an electride, count as an atom's unless the density has a maximum there.", "The values leave out spin–orbit coupling."], "values": {"mean_charges_e": {"Sc": 1.48, "Hf": 1.24, "Cu": -2.49, "Al": 0.57}, "charges_of_unlike_sites_e": {"Cu1": -2.36, "Cu2": -2.62, "Al1": 0.5, "Al2": 0.63}, "mean_basin_volumes_Å3": {"Sc": 11.6, "Hf": 16.4, "Cu": 23.5, "Al": 13.4}}, "structure": {"cell": {"a": 6.591, "b": 4.037, "c": 9.653}, "sites": [["Sc", "2a", 0, 0, 0], ["Hf", "2b", 0.5, 0, 0.1458], ["Cu", "2a", 0, 0, 0.2852], ["Cu", "2b", 0.5, 0, 0.8601], ["Al", "4c", 0.2003, 0, 0.706], ["Al", "4c", 0.3039, 0, 0.438]], "relaxed_in": "r²SCAN", "starting_structure": "a calculated one from the Open Quantum Materials Database"}, "ground_state": {"method": "r²SCAN", "program": "our DFT code", "energy_above_hull_meV_per_atom": 45, "magnetic_order": "none"}, "run_times": {"this_property": ["Our DFT code, r²SCAN single point with Bader charges (8 atoms, 750 k-points): 57 s on 4 vCPUs (AMD EPYC)."]}}